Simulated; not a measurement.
{"formula": "Li2RuCdH6", "space_group": "Cm", "property": "orbital make-up of the electronic states", "method": {"name": "r²SCAN, with Löwdin's projections of the states", "program": "our DFT code", "known_error": "In our tests on 61 crystals, our DFT code and VASP agreed within 0.05 eV on a centre and 1 point on a share nine times in ten, but another choice of orbitals often changes a share by 10 to 60% of itself, and typically moves a centre by 0.1 eV, or by 0.3 for an early metal's d and 0.7 for a metal's p."}, "notes": ["Our DFT code projects the states on free atoms' orbitals, made orthogonal by Löwdin's method, and our own script averages over energy, so counts and shares are approximate.", "A shell's centre is the mean energy of the middle 80% of its filled states, over all its element's atoms, and its marks are the means around their 10% and 90% points. Its count includes its share of the bonds, so a formally empty shell has one too.", "In our tests against measurement (in arXiv:1505.05245 and arXiv:2007.11150), r²SCAN put the d states of Zn and Cd 1.6 to 3.2 eV too high.", "Energies are from the valence-band top, and states are counted down to −12 eV, or −17 for Cd 4d. A shell may have gaps between its marks, so its centre is a mean and needn't be a level. Weight in a distant band can pull a mark far out, and the centre too.", "The shares of the highest filled and the lowest empty state are means over any states that are degenerate with them. Those within 0.3 eV can differ, since a flatter band nearby can outweigh that state.", "The remaining notes are on the crystal's structure and ground state.", "The gap in r²SCAN is typically 20 to 30% too narrow, by our tests."], "caution": "Some of these results are doubtful; see the notes after them.", "values": {"filled_shells": {"Ru 4d": {"electrons_per_atom": 7.8, "centre_eV": -1.43, "lower_mark_eV": -4.2, "upper_mark_eV": -0.2}, "Cd 4d": {"electrons_per_atom": 10.0, "centre_eV": -7.79, "lower_mark_eV": -8.1, "upper_mark_eV": -7.2}, "H 1s": {"electrons_per_atom": 1.3, "centre_eV": -3.17, "lower_mark_eV": -5.8, "upper_mark_eV": -1.7}}, "shares_within_0.3_eV_of_the_valence_band_top_percent": {"Ru 4d": 94, "H 1s": 2, "Cd 4d": 1, "the rest": 3}, "shares_within_0.3_eV_of_the_conduction_band_bottom_percent": {"H 1s": 30, "Ru 4d": 29, "the rest": 41}, "shares_of_the_highest_filled_state_percent": {"Ru 4d": 96, "Cd 4d": 1, "H 1s": 1, "the rest": 2}, "shares_of_the_lowest_empty_state_percent": {"Ru 4d": 34, "H 1s": 33, "the rest": 33}}, "structure": {"cell": {"a": 6.802, "b": 7.788, "c": 5.23, "beta": 104.77}, "sites": [["Li", "4b", 0, 0.2472, 0], ["Ru", "2a", 0.2514, 0, 0.9943], ["Cd", "2a", 0.2868, 0, 0.5062], ["H", "2a", 0.0101, 0, 0.0269], ["H", "2a", 0.5004, 0, 0.9885], ["H", "4b", 0.1738, 0.1586, 0.768], ["H", "4b", 0.3019, 0.1736, 0.1995]], "relaxed_in": "r²SCAN", "starting_structure": "a calculated one from the Alexandria database"}, "ground_state": {"method": "r²SCAN", "program": "our DFT code", "energy_above_hull_meV_per_atom": 15, "magnetic_order": "none"}, "notes_on_the_results": {"notes": ["The rest of the states lies in shells that aren't named, such as most elements' outer s, or in no orbital, as between the atoms. At the conduction-band bottom it is so large that the named shells are a poor description. Most metals' empty p shells aren't projected on, so their neighbours' counts and shares take in part of that weight.", "The remaining notes are on the crystal's structure and ground state.", "The crystal's relaxation began in space group P1 with 10 atoms in the primitive cell, and ended within 0.03 Å of the higher symmetry of space group Cm."]}, "run_times": {"this_property": ["Our DFT code, r²SCAN single point with density of states (10 atoms, 5×5×5 k-mesh, 11×11×11 k-mesh for the density of states): 62 s on 16 vCPUs (Intel Xeon)."]}}